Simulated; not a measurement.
{"material": "amorphous SiO₂/largely crystalline HfO₂ with an oxide layer of Mg, at 10.9×10¹⁴ cations/cm²", "family": "thinner and thicker dipole layers between amorphous silica and largely crystalline hafnia", "design": {"dopant": "Mg", "codopant": null, "share": 50, "cations": 12}, "added_cations_1e14_per_cm2": {"Mg": 10.88}, "method": "Learned potentials made this structure. NEP89 quenched the two films, and PET-MAD relaxed them, and then, with every mass set to 25 u, melted the middle of the stack at 5000 K, held it at 3200 K for 4.5 ps, cooled it to 1400 K in 9 ps and then to 100 K, and relaxed it. r²SCAN at 500 eV (PAW, Γ point, dipole correction) then relaxed it for up to 12 steps, towards 0.12 eV/Å. Atoms tagged 0 stayed where the potentials put them, and those tagged 2 moved as one body. The undoped stacks' and crystalline oxides' values were calculated beforehand in the DFT code, with the same PAW files. A threshold shift is the vacuum step of a blank, which is the same stack with a layer of HfO₂, less this stack's. The blank's layer has as many cations as this one. What HSE06 adds to the blank is taken from a blank with eight. No cell was tested for whether bonds still join the silica to the hafnia.", "check_against_measurements": "At this dose the method failed its check. With La, Al and Y, mean shifts from the blank were 0.37 V off, where predicting no shift gives 0.29, though the three came out in the measured order. From the stack with no layer, which wasn't the check's zero, they were 0.20 V off. The measured values were interpolated or scaled from other doses, and the other elements and quantities are unchecked at this one. Measured with Mg alone, in other stacks: −0.2 V (Ritzenthaler et al., ICICDT 2015) and −0.5 V (Sato et al., VLSI Symposium 2008), both at unknown doses.", "limits": "There is no silicon channel, gate metal or fixed charge, and the layer was put at the interface by hand. The potentials have no explicit long-range electrostatics. PET-MAD's energies favour large dipoles more than r²SCAN's do, so it probably exaggerates differences between layers. The slab's free faces can set its gap. The melt's height is fixed by an assumed volume for each oxide, which the added thickness mostly repeats.", "note": "This is one small glass. Its step scatters from glass to glass by 0.6 to 1.2 V, depending on the layer, so only the mean of many is a prediction. A state's shares are as the DFT code divides it among the atoms, and another division would give other shares.", "zero_of_the_shifts": "The blank only adds HfO₂ to HfO₂, which should shift nothing, yet its vacuum step lies 0.41 ± 0.05 V from that of the stack with no layer, for an unknown cause. So the zero of these shifts is unsure by about that much, and those from the blank were mostly more negative than the measured ones.", "threshold_shift_of_all_cells_V": {"mean": -0.498, "standard_error": 0.091, "cells": 128, "mean_from_the_stack_with_no_layer": -0.088}, "r2SCAN": {"vacuum_step_hafnia_less_silica_eV": -1.066, "slab_gap_eV": 4.024, "highest_filled_state_shares": {"Si": 0.0, "O": 0.93, "Hf": 0.02, "Mg": 0.05}, "lowest_empty_state_shares": {"Si": 0.0, "O": 0.42, "Hf": 0.56, "Mg": 0.02}, "threshold_shift_V": -0.688, "largest_force_left_eV_per_angstrom": 0.086, "dopants": {"Mg": {"effective_coordination_number": 4.29, "oxygen_bond_angstrom": 2.035, "share_of_its_oxygens_on_Si": 0.53, "share_of_its_oxygens_on_Hf": 0.53}}, "Si_O_Si_bridges": 41, "oxygens_on_one_Si": 14, "O_O_bonds": 0}, "structure_from_the_learned_potentials": {"cell_angstrom": [10.5, 10.5, 29.0], "elements": "Si O O O O O O O O O Si O Si O O Si Si Si O O O O Si O O O O O Si O O Si O O O Si Si O O O O O O O O Si O Si O O Si Si Si O Si Si Si Si O O Si O O Si O O O Si O O Si O O O Hf Hf Hf O O Hf Hf O O O O Hf O O O Hf O O Hf O O O Hf O O Hf Hf Hf O Hf O O O O Hf O Hf O O O Hf Hf O O O O Hf O Hf O Hf O O O O Hf O O O O O O O Hf O O O O Hf Hf Mg O O Mg Mg O O Mg O Mg Mg O Mg O O O Mg O Mg Mg O O Mg Mg", "tags": "101111111000101100001001001001001111110001001000101111111000110011000111211211111111222211121212121221211221222221112122212122121222112111211222111111111111111111111111", "positions_angstrom": [[6.841, 4.431, 11.815], [1.604, 3.578, 8.757], [8.976, 1.574, 9.867], [10.01, 3.767, 10.539], [7.882, 5.639, 12.279], [8.103, 9.685, 9.953], [7.261, 0.299, 12.35], [6.256, 4.704, 10.331], [5.592, 9.524, 10.762], [5.848, 6.997, 9.12], [1.526, 3.075, 7.224], [8.261, 9.441, 5.492], [9.222, 2.469, 11.192], [1.726, 1.472, 7.158], [10.002, 6.852, 12.011], [0.942, 6.978, 11.169], [8.939, 3.014, 6.139], [4.393, 4.19, 7.166], [9.164, 0.213, 7.616], [5.529, 4.785, 6.107], [5.014, 1.312, 14.022], [5.599, 0.946, 6.321], [9.341, 0.075, 5.998], [2.279, 0.892, 12.715], [7.541, 5.536, 7.677], [2.897, 3.779, 6.56], [1.03, 6.464, 16.549], [0.413, 10.182, 5.736], [8.28, 0.438, 8.936], [2.106, 7.486, 12.132], [4.138, 5.215, 8.398], [7.196, 8.347, 6.125], [1.33, 5.529, 10.565], [7.605, 8.193, 11.936], [1.281, 0.36, 10.235], [2.309, 1.26, 11.161], [1.594, 9.378, 9.587], [5.832, 4.161, 13.087], [1.435, 9.415, 7.976], [3.192, 10.084, 6.088], [8.231, 4.339, 5.435], [10.007, 1.95, 12.453], [5.116, 2.912, 7.861], [6.744, 0.899, 8.651], [8.439, 6.728, 9.846], [7.1, 5.345, 6.117], [7.702, 2.66, 7.162], [7.386, 6.855, 8.621], [3.094, 9.015, 10.092], [7.171, 6.848, 5.437], [1.078, 3.966, 10.225], [4.986, 5.689, 9.765], [3.886, 2.102, 14.953], [7.729, 3.052, 11.758], [4.341, 10.045, 9.916], [8.454, 6.941, 11.432], [7.145, 9.646, 11.296], [1.708, 10.411, 6.72], [7.702, 8.119, 7.654], [9.097, 1.572, 5.347], [0.443, 7.756, 15.739], [2.956, 5.947, 14.11], [4.488, 10.1, 8.317], [6.295, 1.896, 7.459], [0.664, 8.144, 10.082], [3.804, 0.988, 10.525], [5.653, 8.899, 6.142], [4.717, 10.113, 6.708], [10.487, 3.394, 6.65], [1.943, 2.92, 11.208], [2.632, 7.456, 13.656], [4.113, 5.74, 11.087], [4.728, 5.958, 23.653], [1.295, 6.097, 19.825], [5.223, 6.001, 18.255], [6.166, 9.461, 22.126], [10.486, 2.473, 18.202], [6.558, 4.18, 17.738], [9.452, 7.663, 18.0], [7.818, 0.734, 19.516], [2.716, 7.683, 19.613], [3.696, 9.462, 19.759], [6.421, 2.525, 19.945], [5.372, 5.986, 16.053], [2.286, 5.96, 23.602], [0.916, 2.46, 22.121], [9.978, 9.46, 23.653], [5.052, 0.711, 21.835], [9.01, 5.83, 19.722], [5.095, 2.523, 18.363], [6.401, 9.5, 19.866], [10.3, 7.71, 21.838], [5.194, 9.599, 18.221], [5.053, 7.709, 21.84], [3.828, 6.049, 19.81], [10.302, 4.211, 21.837], [10.311, 9.52, 18.433], [2.286, 2.461, 23.594], [4.06, 7.763, 17.829], [8.832, 4.209, 23.23], [6.169, 2.46, 22.131], [7.928, 4.177, 19.428], [9.978, 5.96, 23.653], [7.976, 7.558, 19.555], [4.907, 2.638, 16.152], [5.052, 4.209, 21.839], [2.327, 0.708, 21.639], [5.618, 9.544, 16.226], [0.917, 5.961, 22.127], [2.286, 9.464, 23.6], [3.58, 4.208, 23.227], [7.537, 2.463, 23.609], [7.58, 4.206, 21.646], [6.527, 0.915, 17.913], [2.56, 4.275, 19.512], [6.377, 4.266, 15.657], [7.579, 0.715, 21.646], [1.192, 2.466, 19.994], [7.579, 7.71, 21.645], [4.727, 9.459, 23.65], [3.58, 0.708, 23.224], [8.971, 2.463, 19.735], [6.166, 5.959, 22.129], [4.058, 4.302, 18.083], [3.581, 7.708, 23.228], [7.536, 9.463, 23.6], [1.175, 9.248, 19.908], [2.33, 4.212, 21.64], [8.88, 9.415, 19.866], [8.831, 7.709, 23.229], [9.98, 2.459, 23.65], [10.3, 0.709, 21.835], [9.245, 4.08, 17.738], [7.413, 2.49, 15.103], [4.727, 2.457, 23.653], [3.693, 2.507, 19.825], [0.128, 2.125, 16.16], [2.625, 0.754, 19.576], [7.537, 5.961, 23.602], [1.269, 0.666, 18.12], [6.461, 5.889, 19.924], [2.329, 7.71, 21.644], [0.917, 9.46, 22.125], [8.832, 0.71, 23.229], [6.325, 0.892, 15.89], [9.222, 0.642, 18.03], [3.886, 8.432, 13.998], [1.042, 2.64, 13.437], [0.029, 5.736, 18.253], [8.078, 5.188, 15.383], [2.92, 0.868, 15.346], [8.177, 6.964, 16.497], [1.35, 4.067, 17.946], [6.795, 1.908, 13.222], [9.414, 5.798, 13.935], [3.025, 3.331, 14.294], [4.758, 7.866, 15.725], [6.802, 7.441, 17.883], [0.564, 9.192, 16.524], [0.173, 4.326, 14.33], [3.902, 4.786, 12.808], [4.033, 0.768, 18.059], [1.233, 0.546, 16.156], [3.628, 10.354, 13.717], [1.385, 8.076, 14.463], [9.477, 7.424, 15.128], [1.761, 4.892, 15.413], [9.289, 3.404, 15.571]]}, "structure_after_r2SCAN": {"cell_angstrom": [10.5, 10.5, 29.0], "elements": "Si O O O O O O O O O Si O Si O O Si Si Si O O O O Si O O O O O Si O O Si O O O Si Si O O O O O O O O Si O Si O O Si Si Si O Si Si Si Si O O Si O O Si O O O Si O O Si O O O Hf Hf Hf O O Hf Hf O O O O Hf O O O Hf O O Hf O O O Hf O O Hf Hf Hf O Hf O O O O Hf O Hf O O O Hf Hf O O O O Hf O Hf O Hf O O O O Hf O O O O O O O Hf O O O O Hf Hf Mg O O Mg Mg O O Mg O Mg Mg O Mg O O O Mg O Mg Mg O O Mg Mg", "tags": "101111111000101100001001001001001111110001001000101111111000110011000111211211111111222211121212121221211221222221112122212122121222112111211222111111111111111111111111", "positions_angstrom": [[6.852, 4.406, 11.702], [1.604, 3.578, 8.757], [9.013, 1.552, 9.84], [10.0, 3.779, 10.506], [7.914, 5.579, 12.155], [8.082, 9.658, 9.913], [7.406, 0.184, 12.353], [6.258, 4.682, 10.233], [5.565, 9.602, 10.786], [5.848, 6.997, 9.12], [1.526, 3.075, 7.224], [8.261, 9.441, 5.492], [9.246, 2.467, 11.145], [1.726, 1.472, 7.158], [10.005, 6.856, 11.921], [0.911, 7.001, 11.037], [8.939, 3.014, 6.139], [4.393, 4.19, 7.166], [9.164, 0.213, 7.616], [5.529, 4.785, 6.107], [5.044, 1.276, 13.635], [5.599, 0.946, 6.321], [9.341, 0.075, 5.998], [2.241, 0.852, 12.611], [7.541, 5.536, 7.677], [2.897, 3.779, 6.56], [1.09, 6.519, 16.279], [0.413, 10.182, 5.736], [8.28, 0.438, 8.936], [2.161, 7.374, 11.923], [4.138, 5.215, 8.398], [7.196, 8.347, 6.125], [1.255, 5.584, 10.361], [7.519, 8.103, 11.853], [1.262, 0.47, 10.137], [2.291, 1.334, 11.096], [1.569, 9.458, 9.581], [5.851, 4.148, 12.983], [1.435, 9.415, 7.976], [3.192, 10.084, 6.088], [8.231, 4.339, 5.435], [9.988, 1.966, 12.43], [5.116, 2.912, 7.861], [6.744, 0.899, 8.651], [8.487, 6.718, 9.784], [7.1, 5.345, 6.117], [7.702, 2.66, 7.162], [7.386, 6.855, 8.621], [3.061, 9.11, 10.126], [7.171, 6.848, 5.437], [1.063, 3.995, 10.195], [4.986, 5.682, 9.741], [3.956, 2.016, 14.641], [7.714, 3.019, 11.612], [4.325, 10.112, 9.909], [8.456, 6.914, 11.364], [7.145, 9.597, 11.26], [1.708, 10.411, 6.72], [7.702, 8.119, 7.654], [9.097, 1.572, 5.347], [0.49, 7.747, 15.393], [2.987, 5.906, 13.992], [4.488, 10.1, 8.317], [6.295, 1.896, 7.459], [0.606, 8.248, 10.063], [3.796, 1.077, 10.455], [5.653, 8.899, 6.142], [4.717, 10.113, 6.708], [10.487, 3.394, 6.65], [1.958, 2.986, 11.174], [2.712, 7.382, 13.425], [4.126, 5.696, 11.066], [4.807, 5.894, 23.184], [1.352, 6.0, 19.38], [5.288, 5.925, 17.828], [6.246, 9.397, 21.657], [10.582, 2.406, 17.748], [6.624, 4.128, 17.348], [9.46, 7.658, 17.576], [7.904, 0.702, 19.067], [2.769, 7.61, 19.13], [3.778, 9.366, 19.309], [6.517, 2.455, 19.504], [5.466, 5.928, 15.66], [2.365, 5.896, 23.132], [0.995, 2.396, 21.652], [10.058, 9.396, 23.183], [5.131, 0.647, 21.366], [9.06, 5.787, 19.252], [5.177, 2.458, 17.944], [6.486, 9.417, 19.428], [10.38, 7.646, 21.369], [5.283, 9.503, 17.79], [5.132, 7.645, 21.37], [3.882, 5.985, 19.355], [10.381, 4.147, 21.368], [10.36, 9.496, 18.021], [2.365, 2.397, 23.125], [4.109, 7.69, 17.374], [8.911, 4.145, 22.76], [6.248, 2.396, 21.662], [8.004, 4.119, 18.983], [10.058, 5.896, 23.183], [8.023, 7.536, 19.109], [5.021, 2.555, 15.784], [5.131, 4.145, 21.369], [2.407, 0.644, 21.17], [5.703, 9.468, 15.797], [0.996, 5.897, 21.657], [2.365, 9.4, 23.13], [3.659, 4.144, 22.758], [7.616, 2.399, 23.139], [7.659, 4.142, 21.176], [6.61, 0.829, 17.494], [2.623, 4.209, 19.035], [6.427, 4.209, 15.229], [7.659, 0.651, 21.176], [1.265, 2.453, 19.499], [7.658, 7.646, 21.176], [4.806, 9.395, 23.181], [3.659, 0.644, 22.755], [9.074, 2.414, 19.285], [6.245, 5.895, 21.659], [4.12, 4.235, 17.629], [3.66, 7.644, 22.759], [7.616, 9.399, 23.13], [1.26, 9.192, 19.448], [2.409, 4.148, 21.171], [8.952, 9.398, 19.446], [8.91, 7.645, 22.759], [10.059, 2.395, 23.18], [10.38, 0.645, 21.365], [9.338, 3.999, 17.289], [7.501, 2.431, 14.786], [4.806, 2.393, 23.184], [3.764, 2.449, 19.38], [0.28, 2.062, 15.614], [2.725, 0.672, 19.117], [7.616, 5.897, 23.132], [1.346, 0.617, 17.684], [6.531, 5.843, 19.48], [2.408, 7.646, 21.175], [0.996, 9.396, 21.656], [8.911, 0.646, 22.76], [6.448, 0.79, 15.505], [9.301, 0.626, 17.562], [3.991, 8.345, 13.645], [0.997, 2.539, 13.544], [0.051, 5.71, 17.847], [8.126, 5.141, 15.031], [3.068, 0.754, 15.094], [8.177, 6.952, 16.067], [1.456, 4.021, 17.391], [6.841, 1.845, 12.985], [9.523, 5.729, 13.693], [3.059, 3.252, 14.076], [4.847, 7.778, 15.334], [6.814, 7.442, 17.46], [0.534, 9.197, 16.122], [0.265, 4.344, 14.147], [3.835, 4.668, 12.717], [4.138, 0.69, 17.652], [1.314, 0.438, 15.724], [3.703, 10.262, 13.437], [1.498, 8.11, 14.187], [9.545, 7.389, 14.767], [1.806, 4.818, 15.343], [9.321, 3.362, 15.229]]}, "run_times": ["melt and quench of 2 cells with the learned potential PET-MAD, 64 runs (168 atoms): 2,048 to 5,435 s each on 4 vCPUs (AMD EPYC, Intel Xeon).", "r²SCAN relaxation, 128 runs (168 atoms): 111 to 1,016 s each on 16 vCPUs (AMD EPYC, Intel Xeon).", "HSE06 single point, 4 runs (168 atoms): 385 to 671 s each on 16 vCPUs (AMD EPYC, Intel Xeon)."]}